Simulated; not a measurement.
{"formula": "Sc4Fe3Ga16", "space_group": "P4/mmm", "property": "magnetic ground state among collinear orders", "method": {"name": "r²SCAN", "program": "dft", "known_error": "On metals of V to Ni other than oxides and halides in our tests, it told rightly whether a magnet has a net moment or is an antiferromagnet in 82 of 96, made strong magnets' net moments 14% too large on average, and gave moments to 13 of 22 that have no magnetic order. Its competing phases and elements may have used any of our builds. Put on one zero, their energies agreed within 0.13 meV per atom in nine of ten, but about one magnetic run in fifty ended in another state."}, "notes": ["The moments are spins alone, and a site's is that within a sphere whose radius is about 0.4 of its atom's shortest bond.", "A label such as Fe1 counts that element's sites, in the structure's order.", "r²SCAN puts the magnetic metals Cr, Fe and Co too low in energy beside many of their compounds, so one that has been made can seem unstable, most of all where that element is among its competing phases.", "Plain r²SCAN's moments in the antiferromagnetic metals that we tested were about right where the measured ones are large, but 1 to 2 μB too high where those are about 2 μB or less. Plain r²SCAN also gives moments, small or large, to many metals that have no magnetic order."], "caution": "Some of these results are doubtful; see the notes after them.", "structure": {"cell": {"a": 5.883, "c": 10.828}, "sites": [["Sc", "4i", 0, 0.5, 0.1902], ["Fe", "1a", 0, 0, 0], ["Fe", "2e", 0, 0.5, 0.5], ["Ga", "2g", 0, 0, 0.218], ["Ga", "2h", 0.5, 0.5, 0.195], ["Ga", "4j", 0.2822, 0.2822, 0], ["Ga", "8r", 0.2507, 0.2507, 0.3784]], "relaxed_in": "r²SCAN", "starting_structure": "a calculated one from the Alexandria database"}, "values": {"magnetic_order": "antiferromagnetic", "kind_of_order_is_decided_in_this_method": true, "net_moment_μB_per_formula_unit": 0.0, "site_moments_μB": {"Fe1": [1.91, -1.91], "Fe2": [1.96, -1.96]}, "list_of_orders": [{"order": "the ground state's order (spins opposed in all of the Fe2–Fe2 pairs at 4.16 Å and half of the Fe1–Fe2 pairs at 6.16 Å)", "energy_meV_per_magnetic_atom": -74}, {"order": "spins opposed in none of the Fe2–Fe2 pairs at 4.16 Å and all of the Fe1–Fe2 pairs at 6.16 Å", "energy_meV_per_magnetic_atom": -8.2}, {"order": "spins opposed in none of the Fe2–Fe2 pairs at 4.16 Å and half of the Fe1–Fe2 pairs at 6.16 Å", "energy_meV_per_magnetic_atom": -7.2}, {"order": "parallel spins", "energy_meV_per_magnetic_atom": 0}]}, "ground_state": {"method": "r²SCAN", "program": "dft", "energy_above_hull_meV_per_atom": 20}, "notes_on_the_results": {"notes": ["By their coarse meshes of k-points, the list's energies can be several meV off.", "Spins are opposed in all of the Fe2–Fe2 pairs at 4.16 Å and in none of the Fe1–Fe1 pairs at 5.88 Å.", "This is the lowest state found from 12 collinear starts. The list's distances and energies, per Fe, are from rougher runs with fewer k-points, on the structure relaxed from parallel spins. With the two compared states relaxed and with the full k-points, this state lies 75 meV per Fe below parallel spins. The list leaves out further states, from +10.5 up."]}}